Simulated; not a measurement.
{"defect": "a vacancy of O", "place": "0.9 Å into the amorphous SiO₂ from interface 2, the first interface of SiO₂ with Hf₀.₅Zr₀.₅O₂", "stack": "Hf₀.₅Zr₀.₅O₂/SiO₂ on Si(001)", "series": ["the O vacancy in a stack of Hf₀.₅Zr₀.₅O₂/SiO₂ on Si(001), by its depth at interface 2, the first interface of SiO₂ with Hf₀.₅Zr₀.₅O₂"], "model": "The clean cell has 289 atoms and is 10.9 × 10.9 Å in the plane. It repeats 16 Å of Si, 6 Å of amorphous SiO₂, 10 Å of amorphous Hf₀.₅Zr₀.₅O₂ and 6 Å of amorphous SiO₂, with no vacuum. The cell is a periodic stack of 16 Å of Si(001), at its own r²SCAN lattice in the plane, and 10 Å of amorphous Hf₀.₅Zr₀.₅O₂, of about 7.5 g/cm³, with 6 Å of amorphous SiO₂ between them on each side. The channel's two faces have 24 Si–O and 4 Si–H bonds, and 2 Si–Si between their own atoms. The film has just enough oxygen to close every shell. The learned potentials NEP89 and PET-MAD melted the film and cooled it over about 160 ps, with restraints that kept the faces' chosen bonds, the layers and a small dipole, and kept it from crystallising. It was chosen from several such quenches for a clean gap and a weak field in the channel, in r²SCAN, as HfO₂/SiO₂ on Si(001), whose elements were then changed. r²SCAN made and undid 12 defects in it, to let it settle, and relaxed its atoms and its period. A real interface has many local structures, and this is only one model.", "method": "Plane-wave PAW DFT in our DFT code, with waves that fade out about a cutoff of 510 eV and end at 561, the one k-point (¼, ¼, ¼) and 0.01 eV of Gaussian smearing. The meta-GGA r²SCAN and the screened hybrid HSE06 each relaxed all the atoms, at a fixed lattice. The learned potential PET-MAD, which knows no charge, relaxed 42 starts near this site and proposed 14 forms. Rough neutral single points, and then the relaxed states' orbitals, suggested which charges could be stable with the Fermi level between about -1.6 and 2.7 eV on HSE06's scale below. No charge past ±4 was tried, nor past ±2 in a cell that differs from the clean one only by an O atom or an added H. r²SCAN relaxed the likeliest forms, and some that were built by rule, with the charge +2, +1 or 0. In each charge that it held, it also relaxed any new form among the lowest two that another learned potential found from those forms and 32 or more distortions. That search had two rounds, whose starts and forms are counted together, repeats included. The second had more and other distortions, and handed up to twice as many forms to r²SCAN. In the end, in the model of the images, one Gaussian and its dipole were replaced, unless that gave a lower energy, by three Gaussian charges of either sign, at the defect's centre and 4 Å above and below it, which add up to its own and are fitted to the far atoms' potential. The forms were then ranked again. HSE06 relaxed the lowest of them and further starts, with the charge +2, +1 or 0. Each charge's lowest state was then solved again, in every functional, with a free spin and a search for lower electronic states. A charge counts only if it stays at the defect. Its periodic images are removed by this study's own solution of Komsa and Pasquarello's model, with a Gaussian charge and a fitted dipole between layers of calculated permittivity, lined up at the far atoms. As a check, HSE06 relaxed each state again in a cell of twice the area, without that search. A layer's band edges are calculated apart, in the same functional on a k-mesh, and lined up by the potential at its inner atoms. They are the bulk material's, and lack a thin layer's confinement, though a monolayer's are those of the lone sheet. A crystal's have r²SCAN's shift from spin–orbit coupling, which nothing else has, and a glass's lie in the tails of its bands. No energy has vibrations or temperature.", "known_errors": "Against 10 measured levels of dangling bonds at Si and SiC under SiO₂, HSE06 was 0.58 eV off on average (28% of the gap). That failed our check, as it did no better between like cases than predicting no change. On Si its +1/0 levels were on average 0.31 eV too low (28%), and its 0/−1 levels 0.13 eV too high (12%). On SiC those of a C adatom over a second-layer C, which may not be the measured centre, were 2.01 eV too high (62%). Against 46 measured levels of main-group defects in bulk crystals, placed in the middle of such stacks' channels, HSE06 gave a value for 43, and was 0.13 eV off on average (7% of the gap). That missed our marks, but beat predicting no change between like cases. Against 24 measured levels of transition metals placed likewise, HSE06 was 0.18 eV off on average (13% of the gap). That passed our check. Against 9 measured levels in insulators, which are less surely assigned, HSE06 gave a value for 7, and was 0.54 eV off on average (8% of the insulator's calculated gap), mostly too low. That missed our marks, but beat predicting no change between like cases. Against 36 measured valence offsets at insulators, HSE06 was 0.73 eV off on average (36% of their size), mostly too low. That missed our marks, but beat predicting no change between like cases. HSE06's isotropic hyperfine couplings were a median of 22% from 9 measured ones. That missed our marks, but beat predicting no change between like cases. This stack's HSE06 barrier for holes from Si into amorphous SiO₂, as a mean over its interfaces, is 0.60 eV (13%) under the median of 4 laboratories' measurements. This stack's HSE06 barrier for electrons from the valence edge of Si into amorphous SiO₂, as a mean over its interfaces, is 0.63 eV (15%) under the median of 2 laboratories' measurements. A 4×4 k-mesh moved r²SCAN's formation energies of seven defects by up to 0.03 eV (about 1%) in a stack on Si that is 12 Å wide, and a Si vacancy's by 0.18 eV (about 5%) in one of 11 Å. The search for forms had one round unless the method says two, and it can miss a lower one, above all in a glass. After one round, a harder search put some charge over 0.1 eV lower in r²SCAN in 18 of 70 random defects, by 0.55 eV on average (19% of those formation energies) and up to 1.3. After two, a third round did so in 8 of 50 others, by 0.47 eV on average (23% of those formation energies) and up to 1.0. A state with fewer than two unpaired electrons had our DFT code's light search for lower electronic states, and its standard one lowered none of 180 such states. In 139 defects, VASP's r²SCAN levels on the same structures differed by 0.02 eV on average (0.8% of the first layer's HSE06 gap).", "notes": ["In HSE06's charge +2 the stack has rebonded well beyond the defect, and an atom over 5 Å away has moved by over 1 Å. Its energy and levels include that rearrangement.", "The defect may have further levels in its own layer's wider gap, since a charge whose orbital lies in the bands of Si can't be kept on it here.", "At a level outside the gap of Si, one of the two charges would in time give its carrier to those bands. It stays at the defect here, since this thin cell's gap is wider or its own atoms hold it."], "conventions": "Edges, levels and orbitals count from each functional's own valence edge of Si, where that layer comes nearest to the defect. A formation energy has the Fermi level there, and exchanges atoms with O₂ molecules. Atoms keep their numbers in the clean stack. The near atoms' places count from the defect's centre, with z across the layers. Each is at its periodic image nearest that, so a bond may cross the cell's edge. An IAO charge is an atom's charge in our DFT code's intrinsic atomic orbitals. A distortion includes any shift of whole layers against each other, which so small a cell can exaggerate.", "the_site_in_the_clean_stack_in_HSE06": {"atoms": [{"atom": "O190", "bonds_angstrom": ["Si 1.608", "Zr 2.038"], "bond_angles_degrees": [157.1], "iao_charge": -0.89}], "distances_between_its_neighbours_angstrom": [3.57]}, "band_edges_eV": {"HSE06": {"Si": {"valence": 0.0, "conduction": 1.13}, "amorphous SiO₂": {"valence": -3.55, "conduction": 3.93}, "amorphous Hf₀.₅Zr₀.₅O₂": {"valence": -3.1, "conduction": 2.2}}, "HISS": {"Si": {"valence": 0.0, "conduction": 1.41}, "amorphous SiO₂": {"valence": -4.06, "conduction": 4.49}, "amorphous Hf₀.₅Zr₀.₅O₂": {"valence": -3.53, "conduction": 2.57}}, "TASK": {"Si": {"valence": 0.0, "conduction": 1.0}, "amorphous SiO₂": {"valence": -3.3, "conduction": 5.2}, "amorphous Hf₀.₅Zr₀.₅O₂": {"valence": -2.84, "conduction": 2.16}}, "r²SCAN": {"Si": {"valence": 0.0, "conduction": 0.76}, "amorphous SiO₂": {"valence": -2.95, "conduction": 3.41}, "amorphous Hf₀.₅Zr₀.₅O₂": {"valence": -2.63, "conduction": 1.59}}, "G₀W₀ from HSE06, in the bulk crystal, on HSE06's scale, with no like correction to the defect's levels": {"known_error": "G₀W₀'s edges aren't shown to be better than the hybrids'. It has no vertex terms or vibrations, its gap of Si is 1.41 eV, or 26% over the 1.12 measured at room temperature, and a start from r²SCAN made seven crystals' gaps 6 to 15% narrower.", "Si": {"valence": -0.55, "conduction": 0.86}}}, "lowest held charges as the Fermi level rises through the gap of Si": {"HSE06": ["+2"], "HISS": ["+2"], "TASK": ["+2"], "r²SCAN": ["+2"]}, "charge_transition_levels": [{"charges": "+2/+1", "eV": {"HSE06": 3.36, "HISS": 3.74, "TASK": 2.49, "r²SCAN": 2.69}, "against Si": {"over the conduction edge": ["HSE06", "HISS", "TASK", "r²SCAN"]}, "in_HSE06": {"both_charges_can_be_the_lowest": false, "mass_weighted_distortion_angstrom_root_u": 19.6, "note": "The two charges differ in their bonds, so the distortion and any relaxation energy include that rebonding, which may have a barrier.", "from the edges of Si, eV": {"over_valence": 3.36, "under_conduction": -2.23}, "from the edges of amorphous SiO₂, eV": {"over_valence": 6.91, "under_conduction": 0.57}, "from the edges of amorphous Hf₀.₅Zr₀.₅O₂, eV": {"over_valence": 6.46, "under_conduction": -1.16}, "eV in a cell of twice the area": 3.41}}, {"charges": "+2/0", "eV": {"HSE06": 1.67, "HISS": 1.99, "TASK": 1.15, "r²SCAN": 1.23}, "against Si": {"over the conduction edge": ["HSE06", "HISS", "TASK", "r²SCAN"]}, "in_HSE06": {"both_charges_can_be_the_lowest": true, "mass_weighted_distortion_angstrom_root_u": 22.3, "note": "The two charges differ in their bonds, so the distortion and any relaxation energy include that rebonding, which may have a barrier.", "from the edges of Si, eV": {"over_valence": 1.67, "under_conduction": -0.55}, "from the edges of amorphous SiO₂, eV": {"over_valence": 5.22, "under_conduction": 2.25}, "from the edges of amorphous Hf₀.₅Zr₀.₅O₂, eV": {"over_valence": 4.78, "under_conduction": 0.53}, "eV in a cell of twice the area": 1.71}}, {"charges": "+1/0", "eV": {"HSE06": -0.01, "HISS": 0.24, "TASK": -0.2, "r²SCAN": -0.24}, "against Si": {"under the valence edge": ["HSE06", "TASK", "r²SCAN"], "in the gap": ["HISS"]}, "in_HSE06": {"both_charges_can_be_the_lowest": false, "mass_weighted_distortion_angstrom_root_u": 7.5, "that without the shift of the whole Si against the rest": 6.8, "from the edges of Si, eV": {"over_valence": -0.01, "under_conduction": 1.14}, "from the edges of amorphous SiO₂, eV": {"over_valence": 3.53, "under_conduction": 3.94}, "from the edges of amorphous Hf₀.₅Zr₀.₅O₂, eV": {"over_valence": 3.09, "under_conduction": 2.22}, "at the fixed atoms of charge +1": {"vertical_level_eV": 1.54, "relaxation_energy_eV": 1.55}, "eV in a cell of twice the area": 0.01}}], "U = E(q+1) + E(q−1) − 2E(q), in eV, by q": {"+1": {"HSE06": -3.37, "HISS": -3.49, "TASK": -2.69, "r²SCAN": -2.93}}, "charge_states": [{"charge": "+2", "formation_energy_eV": {"HSE06": 2.59, "HISS": 2.4, "r²SCAN": 3.68}, "in_HSE06": {"net_spin_moment_mu_B": 0, "atoms": [{"atom": "Si282", "bonds_angstrom": {"O169": 1.601, "O139": 1.613, "O127": 1.617, "O143": 1.632}, "bond_angles_degrees": [103.7, 104.4, 108.0, 109.1, 114.7, 116.7], "iao_charge": 1.79, "iao_charge_in_the_clean_stack": 1.76}, {"atom": "Zr260", "bonds_angstrom": {"O221": 1.898, "O183": 1.926, "O259": 2.071, "O249": 2.096, "O158": 2.253}, "iao_charge": 1.67, "iao_charge_in_the_clean_stack": 1.68}, {"atom": "Zr136", "bonds_angstrom": {"O226": 1.964, "O124": 1.984, "O167": 2.047, "O288": 2.088, "O238": 2.14}, "iao_charge": 1.6, "iao_charge_in_the_clean_stack": 1.62}, {"atom": "O165", "bonds_angstrom": {"Zr274": 2.042, "Zr148": 2.082, "Zr168": 2.226}, "bond_angles_degrees": [105.3, 108.2, 116.3], "iao_charge": -0.79, "iao_charge_in_the_clean_stack": -0.82}, {"atom": "O143", "bonds_angstrom": {"Si135": 1.612, "Si282": 1.632}, "bond_angles_degrees": [130.5], "iao_charge": -0.91, "iao_charge_in_the_clean_stack": -0.91}, {"atom": "Si271", "bonds_angstrom": {"O127": 1.607, "O132": 1.61, "O215": 1.614, "O225": 1.66}, "bond_angles_degrees": [93.9, 107.0, 110.6, 111.3, 112.1, 120.9], "iao_charge": 1.76, "iao_charge_in_the_clean_stack": 1.76}, {"atom": "O215", "bonds_angstrom": {"Si271": 1.614, "Hf182": 2.07, "Zr144": 2.201}, "bond_angles_degrees": [95.4, 128.8, 134.9], "iao_charge": -0.83, "iao_charge_in_the_clean_stack": -0.76}, {"atom": "Hf239", "bonds_angstrom": {"O241": 1.944, "O231": 1.989, "O273": 2.028, "O256": 2.049, "O132": 2.102, "O121": 2.645}, "iao_charge": 1.59, "iao_charge_in_the_clean_stack": 1.62}], "distances_across_the_defect_angstrom": {"Si282–Zr260": 5.33}, "new_bonds_angstrom": {"O121–Hf239": 2.65, "O143–Si282": 1.63, "Zr144–O215": 2.2, "O165–Zr274": 2.04, "O179–Zr245": 2.7, "Hf182–O273": 2.12, "O215–Si271": 1.61}, "broken_bonds_angstrom": {"Zr136–O165": 3.02, "O143–Si271": 2.99, "O215–Hf239": 3.8, "O215–Zr274": 3.01, "O273–Zr274": 3.23, "O273–Zr283": 3.9}, "largest_move_of_a_host_atom_angstrom": {"within 5 Å": 1.4, "beyond": 1.52}, "included_correction_for_periodic_images_eV": -0.37, "near_atoms_angstrom": {"O249": [1.36, 1.82, 0.69], "Zr260": [2.31, -0.04, 0.83], "O127": [-2.47, -0.27, 0.36], "O139": [-1.66, 2.22, 0.38], "Si282": [-2.76, 1.21, -0.23], "O158": [1.19, 0.16, 2.78], "O237": [1.39, -1.07, -2.48], "Zr230": [-0.19, 2.21, 2.18], "O220": [-1.29, -0.59, -2.77], "O130": [-1.24, 0.66, 2.81], "O221": [3.01, 0.15, -0.92], "O259": [2.2, -2.11, 0.9], "O164": [-0.98, -3.18, 0.58], "Si251": [-0.06, -1.63, -2.98], "O169": [-2.63, 1.39, -1.81], "Si269": [1.39, 3.32, -0.06], "Si271": [-3.1, -0.82, 1.73], "O215": [-2.0, -1.68, 2.55], "Si217": [2.69, -0.09, -2.5], "Zr144": [-0.38, -0.96, 3.85], "O183": [3.76, 0.34, 2.04], "O143": [-4.23, 1.59, 0.38], "Hf182": [-1.35, -3.65, 2.5], "O225": [-3.82, 0.21, 2.82], "O132": [-4.44, -1.67, 1.49], "O121": [3.24, -4.29, 1.29], "Si135": [-4.69, 2.83, 1.31], "O231": [4.48, -2.52, 2.54], "O273": [-3.44, -3.94, 2.72], "Hf239": [-5.1, -3.67, 1.58], "O241": [-5.03, -4.07, -0.32], "Zr274": [-3.11, -2.07, 5.33], "Zr168": [-1.25, 0.32, 6.86], "O238": [-4.01, 1.7, 5.5], "O165": [-2.71, -1.33, 7.19], "O256": [5.46, 5.41, 2.48], "O288": [-2.63, 1.71, 7.87], "Zr136": [-4.57, 1.04, 7.46], "O124": [4.93, 2.37, 6.99], "O167": [5.48, -0.81, 7.21], "Zr148": [-2.06, -2.9, 8.39], "O226": [-4.91, 0.5, 9.31]}}, "change of HSE06's formation energy in a cell of twice the area, eV": -0.07, "higher_forms_without_the_electronic_search": {"r²SCAN": [{"eV_higher": 0.67, "net_spin_moment_mu_B": 0, "new_bonds_angstrom": {"O121–Hf239": 2.29, "O143–Si282": 1.65, "Zr144–O215": 2.25, "O163–Zr260": 2.3, "O165–Zr274": 2.05, "O179–Zr245": 2.44, "Hf182–O273": 2.17, "O215–Si271": 1.61, "Zr260–O264": 2.08}, "broken_bonds_angstrom": {"O121–Hf253": 3.02, "Zr136–O165": 3.05, "O143–Si271": 2.95, "O158–Zr260": 3.71, "O215–Hf239": 3.8, "O215–Zr274": 3.05, "Hf239–O286": 3.76, "O259–Zr260": 4.25, "O273–Zr274": 3.31, "O273–Zr283": 3.84}}, {"eV_higher": 0.83, "net_spin_moment_mu_B": 0, "new_bonds_angstrom": {"O143–Si282": 1.64, "O165–Zr274": 2.17, "O215–Si271": 1.65}, "broken_bonds_angstrom": {"Zr136–O165": 2.96, "O143–Si271": 2.79, "O215–Zr274": 3.02}}]}}, {"charge": "+1", "formation_energy_eV": {"HSE06": 5.95, "HISS": 6.13, "r²SCAN": 6.37}, "in_HSE06": {"net_spin_moment_mu_B": 1, "atoms": [{"atom": "Si282", "bonds_angstrom": {"O139": 1.614, "O169": 1.621, "O127": 1.641}, "bond_angles_degrees": [103.6, 112.9, 114.1], "iao_charge": 1.35, "iao_charge_in_the_clean_stack": 1.76}, {"atom": "Zr260", "bonds_angstrom": {"O221": 1.9, "O183": 1.926, "O259": 2.058, "O249": 2.134, "O158": 2.238}, "iao_charge": 1.65, "iao_charge_in_the_clean_stack": 1.68}], "distances_across_the_defect_angstrom": {"Si282–Zr260": 4.13}, "largest_move_of_a_host_atom_angstrom": {"within 5 Å": 0.43, "beyond": 0.24}, "hirshfeld_spins": {"Si282": 0.59}, "hyperfine_couplings_MHz": [{"atom": "Si282", "isotope": "Si-29", "isotropic": -893.6, "principal_values": [-999.5, -840.8, -840.4]}, {"atom": "O127", "isotope": "O-17", "isotropic": -102.4, "principal_values": [-117.5, -95.2, -94.3]}, {"atom": "O139", "isotope": "O-17", "isotropic": -52.6, "principal_values": [-76.1, -41.3, -40.4]}, {"atom": "O169", "isotope": "O-17", "isotropic": -31.5, "principal_values": [-52.5, -21.4, -20.8]}], "localised_orbitals": [{"eV": -1.64, "spin": "up", "filling": 1.0, "share_on_the_near_atoms": 0.6, "largest_shares": {"Si282": 0.36, "O139": 0.06}}, {"eV": 1.32, "spin": "down", "filling": 0.0, "share_on_the_near_atoms": 0.88, "largest_shares": {"Si282": 0.39, "Zr260": 0.13}}], "included_correction_for_periodic_images_eV": -0.04, "near_atoms_angstrom": {"Si282": [-1.62, 0.77, -0.44], "Zr260": [2.21, -0.05, 0.87], "O249": [1.33, 1.89, 0.79], "O127": [-2.52, -0.37, 0.33], "O139": [-1.49, 2.13, 0.41], "O237": [1.3, -1.03, -2.52], "O221": [2.89, 0.19, -0.89], "O158": [1.16, 0.28, 2.82], "O130": [-1.26, 0.45, 2.76], "Zr230": [-0.21, 2.1, 2.28], "O169": [-2.24, 1.26, -1.85], "O259": [2.24, -2.1, 0.85], "O220": [-1.44, -0.87, -2.94], "O164": [-0.78, -3.3, 0.6], "Si251": [-0.08, -1.75, -3.02], "Si217": [2.61, -0.05, -2.47], "Si269": [1.32, 3.4, 0.08], "O183": [3.67, 0.32, 2.07]}}, "change of HSE06's formation energy in a cell of twice the area, eV": -0.02}, {"charge": "0", "formation_energy_eV": {"HSE06": 5.94, "HISS": 6.37, "r²SCAN": 6.13}, "in_HSE06": {"net_spin_moment_mu_B": 0, "atoms": [{"atom": "Si282", "bonds_angstrom": {"O169": 1.669, "O127": 1.683, "O139": 1.687}, "bond_angles_degrees": [95.3, 103.1, 107.3], "iao_charge": 0.99, "iao_charge_in_the_clean_stack": 1.76}, {"atom": "Zr260", "bonds_angstrom": {"O221": 1.903, "O183": 2.016, "O259": 2.071, "O249": 2.148, "O158": 2.268}, "iao_charge": 1.57, "iao_charge_in_the_clean_stack": 1.68}], "distances_across_the_defect_angstrom": {"Si282–Zr260": 3.38}, "largest_move_of_a_host_atom_angstrom": {"within 5 Å": 0.22, "beyond": 0.06}, "localised_orbitals": [{"eV": -1.21, "spin": "both", "filling": 1.0, "share_on_the_near_atoms": 0.92, "largest_shares": {"Si282": 0.48, "Zr260": 0.12, "O139": 0.08}}], "included_correction_for_periodic_images_eV": 0.0, "near_atoms_angstrom": {"Si282": [-1.25, 0.57, -0.22], "Zr260": [1.91, -0.09, 0.79], "O127": [-2.46, -0.41, 0.43], "O139": [-1.47, 2.11, 0.42], "O249": [1.47, 2.01, 0.95], "O169": [-1.84, 0.95, -1.73], "O221": [2.76, 0.2, -0.88], "Zr230": [-0.26, 2.05, 2.24], "O158": [1.03, 0.28, 2.85], "O237": [1.34, -1.07, -2.61], "O259": [2.15, -2.15, 0.78], "O130": [-1.35, 0.44, 2.82], "O164": [-0.76, -3.36, 0.57], "Si217": [2.62, -0.06, -2.47], "Si251": [-0.01, -1.86, -3.09], "O220": [-1.4, -1.06, -3.22], "Si269": [1.37, 3.43, 0.12], "O183": [3.45, 0.21, 2.05]}}, "change of HSE06's formation energy in a cell of twice the area, eV": 0.0, "higher_forms_without_the_electronic_search": {"r²SCAN": [{"eV_higher": 0.28, "net_spin_moment_mu_B": 0, "new_bonds_angstrom": {"O143–Si282": 1.63, "O165–Zr274": 2.22, "O215–Si271": 1.66}, "broken_bonds_angstrom": {"Zr136–O165": 2.9, "O143–Si271": 2.83}}, {"eV_higher": 0.56, "net_spin_moment_mu_B": 0, "broken_bonds_angstrom": {"O139–Zr230": 3.53}}]}}], "to_add_to_HSE06's_formation_energies_eV": {"with O from amorphous SiO₂ that is in equilibrium with the element Si": -4.29}, "agreement_of_the_functionals": {"formation_energies_of_one_sign": "3 of 3"}, "run_times": ["r²SCAN relaxation in our DFT code, 15 runs (288 to 289 atoms): 153 to 1,679 s each on 16 vCPUs (AMD EPYC, AMD EPYC 9755, Intel Xeon).", "search of the defect's forms with the learned potential PET-MAD, 2 runs (288 atoms): 362 to 426 s each on 16 vCPUs (AMD EPYC).", "r²SCAN single point with a search for lower states in our DFT code, 5 runs (288 to 289 atoms): 189 to 413 s each on 32 vCPUs (AMD EPYC, Intel Xeon).", "r²SCAN rough single points on the proposed forms in our DFT code, 3 runs (288 atoms): 201 to 336 s each on 16 vCPUs (AMD EPYC 9755, Intel Xeon).", "relaxations with a learned potential, and not DFT, 6 runs (288 atoms): 6 to 14 s each on one shared H100.", "HSE06 relaxation in our DFT code, 4 runs (288 to 289 atoms): 391 to 1,379 s each on 32 vCPUs (AMD EPYC).", "HSE06 single point with a search for lower states in our DFT code (289 atoms): 1,316 s on 32 vCPUs (AMD EPYC).", "HSE06 single point with a search for lower states in our DFT code, 4 runs (288 atoms): 70 to 206 s each on one H100.", "HISS single point with a search for lower states in our DFT code, 3 runs (288 atoms): 79 to 93 s each on one H100.", "HISS single point with a search for lower states in our DFT code (289 atoms): 1,552 s on 32 vCPUs (AMD EPYC).", "TASK single point with a search for lower states in our DFT code, 3 runs (288 atoms): 20 to 32 s each on one H100.", "TASK single point with a search for lower states in our DFT code (289 atoms): 173 s on 32 vCPUs (AMD EPYC).", "r²SCAN relaxation in our DFT code (289 atoms): 17 s on one H100.", "HSE06 relaxation in our DFT code (578 atoms): 70 s on one H200.", "HSE06 relaxation in our DFT code, 3 runs (577 atoms): 67 to 154 s each on one H100."]}